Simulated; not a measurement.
{"formula": "HoPO4", "space_group": "I4_1/amd", "property": "the optical frequencies, with the atoms that move in each", "method": {"name": "lattice dynamics at Γ, starting from the crystal as relaxed in LAK", "program": "VASP 6.6.1", "run_in": "LAK", "as_run": ["VASP calculated the vibrations at Γ from displacements in LAK, for the relaxed crystal."], "in_general": "The harmonic frequencies at the zone centre of the primitive cell are calculated in the ground state's own method and magnetic order, for a metal or an insulator. They leave out the longitudinal shift, anharmonicity and the rest of the zone, so they can't show that a crystal is stable. Against 15 or more crystals' measurements, r²SCAN's and HSE06's highest frequency was typically 2 or 3% off, more if soft. Our DFT code gives the force constants, or VASP the forces on displaced atoms, from which our own scripts take them. The scripts impose the crystal's symmetry and the acoustic sum rule, and find the modes.", "caveats": ["Our PAW files hold the 4f electrons of Ho in the core, as those of a trivalent ion, so its 4f moments and levels are left out unless a method treats that shell by name."]}, "notes": ["VASP calculated the vibrations at Γ from displacements in LAK, for the relaxed crystal."], "structure": {"origin_choice": 2, "cell": {"a": 6.89, "c": 6.036}, "sites": [["Ho", "4a", 0, 0.75, 0.125], ["P", "4b", 0, 0.25, 0.375], ["O", "16h", 0, 0.0754, 0.2158]], "relaxed_in": "LAK", "starting_structure": "a measured one from the Crystallography Open Database"}, "values": {"lowest_optical_vibration_at_Γ_in_cm⁻¹": 118, "highest_vibration_at_Γ_without_the_longitudinal_shift_in_cm⁻¹": 1054}, "notes_on_the_results": {"notes": ["Optical vibrations at Γ in cm⁻¹, each with the element that has the largest share of its kinetic energy: 118 (100% O), 130 (×2, 80% Ho), 136 (95% Ho), 178 (×2, 77% O), 186 (×2, 47% O), 232 (100% O), 251 (55% O), 285 (×2, 74% O), 297 (68% O), 325 (×2, 98% O), 331 (100% O), 416 (100% O), 482 (100% O), 518 (×2, 72% O), 555 (100% O), 575 (×2, 79% O), 632 (66% O), 655 (70% O), 983 (100% O), 984 (×2, 58% O), 998 (100% O), 1013 (×2, 58% O), 1053 (55% O), 1054 (60% O). In a polar crystal these are the transverse frequencies.", "Each element's frequency in cm⁻¹, if one of its atoms moved in every primitive cell, all in step, with the other atoms held, as a root mean square over sites and directions: Ho 146, P 735 and O 593. The root mean square of all the frequencies at Γ, with the three acoustic ones as zero, is 572 cm⁻¹."]}, "run_times": {"this_calculation": ["VASP, LAK forces in one displaced cell for Γ phonons, 12 runs (12 atoms, 4×4×4 k-mesh): 45 to 96 s each on 16 vCPUs (AMD EPYC), summing to 14 min."]}}